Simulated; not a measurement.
{"film": "amorphous In–Ga–Zn oxide (In:Ga:Zn = 1:3:2)", "defect": "an oxygen vacancy", "series": "Oxygen vacancies in amorphous In–Ga–Zn oxide (In:Ga:Zn = 1:3:2), from site to site", "method": "Plane-wave PAW DFT in our DFT code, at the one k-point (¼, ¼, ¼) and at the film's own fixed lattice. r²SCAN found the structures, with the middle of a smooth cutoff at 330 eV in the searches and then at 540 eV. HSE06, DD-PBE0 and HISS are single points at those structures, at 510 eV. DD-PBE0 has 1/ε∞ = 0.294 of exact exchange, by the film's calculated ε∞, and HISS is a double range-separated hybrid. An even number of electrons was relaxed without spin, and then tested for a lower magnetic state in r²SCAN, but in the hybrids only at saddles with a narrow gap. \"HSE06, relaxed\" is no single point, but has each structure converged again in HSE06. At each charge DFT relaxed starting structures about the site, and for a full shell that stayed there a learned potential proposed more. The lowest form at the site was taken, which needn't be the lowest in the cell. Where hops were searched, it then settled, step by step, into any lower minimum that it reaches with its electrons kept, either over less than 0.2 eV or, if that minimum is no hop away, by a way no higher than its lowest hop. Values are for the settled form unless they say otherwise. A vacancy lies at that O site of the perfect film which is left over when all O are matched to those by the least movement, so it can move while trapped electrons stay on some of the same metals. An ionised one often settles at another site, and its main level then includes that move. Annealing, which wasn't done, would let an ionised one find lower sites and the glass close up further about it, and so raise its levels. A formation energy has the Fermi level at the conduction edge, counts O from ½O₂ and H from ½H₂ at rest, and has Kumagai and Oba's correction for a charge's images. A level (q/q′) is the Fermi level at which those charges tie. Levels are counted from the same method's conduction edge in the perfect cell, with its atoms at rest, so a negative one is in the gap and a positive one in the band. That edge is at Γ, from a 2×2×2 mesh. Electrons that spread over more than a quarter of the atoms are the band's, and give no value. Atoms' shares and charges, lengths and harmonic wavenumbers are r²SCAN's. A free energy adds the ideal gas and three modes for each atom that comes or goes, and no other change in the film's vibrations or edges. To see whether the glass itself had relaxed, each full shell's form was undone, with any missing O put back in the best of up to 25 holes. A form one hop away wasn't, and may include such a gain. It's the end of one of the lowest few hops, and others may end lower. In, Ga and Zn count as bonded to O within 2.65, 2.35 and 2.5 Å, and to H within 2.45, 2.2 and 2.25. A bond to O is broken or made if it passes that by 0.15 Å on both sides. Coordinates are in Å from the O, the vacant site, the H or the middle of two H.", "film's_making": "The film is modelled by 8 cubic, periodic and stoichiometric cells of 168 atoms, with no surface and no hydrogen of their own. A learned potential cooled each from a melt, at 10 K/ps from 1,900 to 700 K, at no pressure. r²SCAN relaxed the cells to zero pressure, though a cube keeps a shear stress of about 1 GPa, and aged them: it put a vacancy (neutral, and +2) or a proton at each O, or a hydride beside each metal atom, relaxed, undid that and relaxed again, and kept any form that was over 0.04 eV lower with no O–O or metal–metal bond. A wider search can still find lower ones. A sputtered or ALD film isn't made so, and its structure may differ.", "known_errors": "At 34 sites r²SCAN's search was repeated with twice the effort and another seed. Of their 60 forms, 49 kept their energy within 0.05 eV. Seven came out lower, by up to 0.4 eV (about 30% of r²SCAN's gap), and four higher, by up to 0.75. Forms in five compositions were relaxed again in cells eight times as large, in r²SCAN at the lower cutoff and with no new search. Some bare vacancies then gave their electrons to the band, and fell by 0.4 to 1.5 eV (30% of r²SCAN's gap or more), so the small cell can hold forms that a film wouldn't. They were all three neutral ones whose filled level lay within 0.3 eV of the conduction edge, three of 13 from there to 0.7, and seven of nine at +1 within 0.6, but none of 13 deeper forms. With electrons kept at the defect, 39 levels moved by 0.05 eV (root mean square; 4% of that gap), and 81 formation energies by 0.06, but 20 others, in which more than five atoms move over 0.5 Å, by 0.18 (15%). At the same structures, 16 r²SCAN levels differed in VASP by 0.04 eV, and 40 formation energies by 0.07 (root mean squares; 3 and 5% of the gap). From each method's conduction edge, 29 levels lay on average 0.57 eV higher in r²SCAN than in the RPA with G₀W₀'s edge, and 0.40 higher in HSE06 (19 and 14% of G₀W₀'s gap). DD-PBE0's and HISS's differed from the RPA's by 2 and 5% of it (root mean squares), though their gaps are 17% wider. Where the ionised vacancy barely stays at its site, how far it settles depends on the search. ", "lab_check": "We found no measured thermodynamic level or formation energy of this defect in an amorphous film, so those and their trends with composition are unchecked. In crystalline ZnO, each method makes the vacancy deep, with no stable +1 charge, as is observed. Its filled level's depth there was 32% (1.0 eV) less than its absorption peak's energy in HSE06, which misses our bar of 0.8 eV, and 9 to 11% less in DD-PBE0 and HISS. With no bar set, 53 neutral vacancies' filled levels in amorphous InGaZnO₄ were compared with the mean optical depths of states in two sorts of transistor, which were put down to vacancies only by comparison with DFT. On average HSE06's were 17 and 31% too shallow, DD-PBE0's 36 and 13% too deep, and HISS's within 15%. HSE06's gap of amorphous InGaZnO₄ is 21% under measured ones, and DD-PBE0's and HISS's are 8 to 9% over.", "cell": {"atoms": "In12 Ga36 Zn24 O96", "side_Å": 12.77, "film's_density_g/cm³": 5.48}, "site": "cell 6, site 134 (Ga2Zn), an O that was chosen at random, apart from its cell's others", "that_O_in_the_perfect_film": {"its_metals_(and_how_many_O_each_has)": "Ga at 1.82 Å (4 O), Ga at 1.83 Å (4 O), Zn at 1.99 Å (5 O)", "Bader_charge_e": -1.31, "electron's_potential_energy_over_the_mean_at_O_eV": -0.18, "atoms_within_3.5_Å_xyz": "O 0.00 0.00 0.00; Ga 0.78 -1.36 0.91; Ga -0.48 0.13 -1.76; Zn -1.87 0.28 0.62; O -2.14 0.92 -1.37; Ga 0.71 2.57 0.60; O -1.19 2.51 0.66; O 2.55 -1.02 0.94; O 0.07 -2.92 0.14; O 2.01 2.05 -0.64; O 1.00 1.74 2.18; O -2.61 -1.53 0.28; O -1.33 -1.36 -2.42; O 0.64 -1.28 2.80; O 0.62 0.89 -2.98; O -2.09 0.54 2.53; Zn -1.74 -2.78 -0.95"}, "cell's_gap_eV": {"r²SCAN": 1.71, "HSE06": 2.84, "DD-PBE0": 3.98, "HISS": 3.83, "HSE06, relaxed": 2.96}, "calculated_static_permittivity_in_the_correction": 11.3, "charges": [{"charge": "+2", "starting_structures": "29, of which 7 went to another place or bonding", "film's_change": {"furthest_move": "Ga by 1.34 Å", "move_over_0.5_Å": "2 Ga, 1 O and 1 Zn", "bonds_broken": "1 In–O, 2 Ga–O and 1 Zn–O", "bonds_made": "4 Ga–O and 2 Zn–O"}, "atoms_within_3.5_Å_xyz": "Ga -0.28 0.34 -1.88; O 1.00 1.49 -0.92; Zn -2.00 0.37 0.62; O -1.93 0.95 -1.30; Ga 0.55 2.52 0.58; O -0.93 -1.34 -2.25; O 1.03 1.66 2.09; O -1.31 2.45 0.76; O 2.59 -1.24 0.92; O -2.68 -1.37 0.00; O -0.15 -2.98 0.55; Ga 1.35 -2.50 1.42; O -2.01 0.45 2.53; Zn -1.55 -2.78 -0.87; O 0.79 -1.41 2.94", "formation_energy_eV": {"r²SCAN": 5.17, "HSE06": 5.49, "DD-PBE0": 6.52, "HISS": 6.73, "HSE06, relaxed": 5.58}, "of_which_the_images'_correction_in_r²SCAN_eV": 0.39, "a_lower_form_one_hop_away": {"hop": "the vacancy moves", "barrier_in_r²SCAN_eV": 0.45, "formation_energy_eV": {"r²SCAN": 4.59, "HSE06": 4.93, "DD-PBE0": 5.98, "HISS": 6.19, "HSE06, relaxed": 5.02}}}, {"charge": "+1", "starting_structures": "4, of which 1 gave electrons to the conduction band", "trapped_electrons": {"of_the_highest_filled_level": "Ga with 3 O has 27% (and gains 0.51 e), Zn with 4 O has 12% (and gains 0.15 e), Ga with 4 O has 6% (and gains 0.10 e)", "closest_of_those_metals": "Zn–Ga at 2.87 Å, against 2.75 in the perfect film"}, "film's_change": {"furthest_move": "O by 1.16 Å", "move_over_0.5_Å": "1 O and 1 Zn", "bonds_broken": "1 Zn–O", "bonds_made": "1 Ga–O"}, "trapped_electrons'_Kohn–Sham_level_eV": {"r²SCAN": -1.4, "HSE06": -2.1, "DD-PBE0": -3.13, "HISS": -2.77, "HSE06, relaxed": -2.08}, "formation_energy_eV": {"r²SCAN": 5.19, "HSE06": 5.39, "DD-PBE0": 5.99, "HISS": 6.3, "HSE06, relaxed": 5.44}, "of_which_the_images'_correction_in_r²SCAN_eV": 0.14}, {"charge": "0", "starting_structures": "31, of which 4 gave electrons to the conduction band", "trapped_electrons": {"in_a_bond_whose_level_is_mixed_with_r²SCAN's_highest_valence_state,_or_lies_under_it": "Ga with 3 O (and gains 0.56 e), Ga with 3 O (and gains 0.61 e)", "closest_of_those_metals": "Ga–Ga at 2.66 Å, against 3.31 in the perfect film"}, "film's_change": {"furthest_move": "Ga by 0.34 Å"}, "atoms_within_3.5_Å_xyz": "Ga 0.62 -1.14 0.71; Ga -0.35 -0.02 -1.50; Zn -1.83 0.21 0.65; O -2.04 0.86 -1.25; O 2.42 -0.96 0.84; O -1.13 2.50 0.68; O 0.04 -2.87 0.10; Ga 0.76 2.70 0.65; O 1.97 2.04 -0.61; O 1.01 1.72 2.15; O 0.58 -1.22 2.70; O -1.31 -1.36 -2.38; O 0.58 0.83 -2.87; O -2.62 -1.57 0.32; O -2.11 0.56 2.52; Zn -1.78 -2.81 -0.97", "trapped_electrons'_Kohn–Sham_level_eV": {"HSE06": -2.55, "DD-PBE0": -3.59, "HISS": -3.24, "HSE06, relaxed": -2.59}, "formation_energy_eV": {"r²SCAN": 3.77, "HSE06": 3.64, "DD-PBE0": 3.75, "HISS": 4.12, "HSE06, relaxed": 3.65}}], "level_(+2/0)_from_the_conduction_edge_eV": {"r²SCAN": -0.7, "HSE06": -0.93, "DD-PBE0": -1.39, "HISS": -1.31, "HSE06, relaxed": -0.97}, "that_level_with_the_lower_forms_one_hop_away_eV": {"r²SCAN": -0.41, "HSE06": -0.65, "DD-PBE0": -1.11, "HISS": -1.03, "HSE06, relaxed": -0.68}, "stable_charge_at_the_conduction_edge,_before_any_hop": {"r²SCAN": "0", "HSE06": "0", "DD-PBE0": "0", "HISS": "0", "HSE06, relaxed": "0"}, "those_methods_agree_on_it": true, "levels_with_every_charge_at_the_chosen_site_eV": {"(+2/+1)": {"r²SCAN": 0.02, "HSE06": -0.11, "DD-PBE0": -0.54, "HISS": -0.43, "HSE06, relaxed": -0.14}, "(+1/0)": {"r²SCAN": -1.42, "HSE06": -1.75, "DD-PBE0": -2.24, "HISS": -2.18, "HSE06, relaxed": -1.79}}, "correlation_energy_U_there,_the_second_electron's_level_less_the_first's_eV": {"r²SCAN": -1.45, "HSE06": -1.64, "DD-PBE0": -1.7, "HISS": -1.75, "HSE06, relaxed": -1.64}, "note_on_the_runs": "A run of rough relaxations has up to four, with the time of all and the steps of the longest.", "run_times": ["rough r²SCAN relaxations of a search, in our DFT code, 28 runs (167 to 168 atoms): 54 to 535 s each on 8 vCPUs (AMD EPYC, Intel Xeon).", "relaxations with a learned potential, and not DFT, 2 runs (167 atoms): 3 to 4 s each on one shared H100.", "r²SCAN relaxation and single point, in our DFT code, 4 runs (167 to 168 atoms): 173 to 342 s each on 8 vCPUs (AMD EPYC).", "single points in HSE06, DD-PBE0, HISS, with the search for lower states, in our DFT code, 2 runs (167 atoms): 65 to 94 s each on one H100.", "HSE06 relaxation and single point, in our DFT code, 3 runs (167 to 168 atoms): 20 to 32 s each on one H200.", "rough r²SCAN relaxations of a search, in our DFT code, 2 runs (167 atoms): 234 to 271 s each on 4 vCPUs (AMD EPYC).", "HSE06 relaxation and single point, in our DFT code (167 atoms): 48 s on one H100.", "single points in HSE06, DD-PBE0, HISS, with the search for lower states, in our DFT code, 2 runs (167 to 168 atoms): 40 to 55 s each on one H200.", "the molecule O₂ in each method, in our DFT code (2 atoms): 68 s on one H200.", "r²SCAN force constants by finite differences, in our DFT code (168 atoms): 236 s on 8 vCPUs (AMD EPYC).", "single points in r²SCAN, HSE06, DD-PBE0, HISS, with the search for lower states, in our DFT code (168 atoms): 119 s on one H200.", "single points in HSE06, with the search for lower states, in our DFT code (168 atoms): 43 s on one H200."]}